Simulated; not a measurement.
{"material": "amorphous Pr₀.₉Hf₀.₁O₁.₅₅ on InGaAs₂", "family": "amorphous insulators on silicon, germanium and other cubic channels", "design": {"channel": "InGaAs2", "host": "Pr", "guest": "Hf", "share": 0.1, "nitrogen": 0}, "what": "band alignment of amorphous Pr₀.₉Hf₀.₁O₁.₅₅ and InGaAs₂(001), as the mean of 10 stacks", "method": "A stack is periodic, with two abrupt interfaces on InGaAs₂(001), and has no native oxide, interlayer, hydrogen or fixed charge. Both of the channel's faces end in Ga and In. The insulator has just enough extra anions to take the electrons of the faces' cut bonds. The channel is an unstrained, ordered cell of eight atoms, and not a random alloy. The insulator was melted and quenched between the faces by the learned potential PET-MAD, with every mass set to 25 u, under restraints that keep the channel whole, its back bonds free of anions, the anions apart and the film unpolarised. Then r²SCAN relaxed it for up to about eight steps at one k-point, with the channel's inner planes held, and lined up the two sides by the potentials at their atoms. The insulator's edges are medians over 6 cells of the glass alone, which PET-MAD quenched and r²SCAN relaxed. They are from PBE0 with 1/ε∞ of exact exchange, in one snapshot of PET-MAD's zero-point and 300 K vibrations. The channel's edges are HSE06's at r²SCAN's lattice, with the valence edge raised as spin–orbit coupling raises r²SCAN's. The code is our DFT code, but for the channel's lattice and spin–orbit shift and the glass's ε∞, which are VASP's. The optical permittivity is from r²SCAN in VASP.", "check_against_measurements": {"summary": "This method failed its check, against internal photoemission from one group on 12 channels and photoemission from seven groups on silicon. Between channels, a change in the insulator's conduction edge over the channel's valence edge was 0.68 eV off (root mean square), where 0.5 was allowed and predicting no change gives 0.70. A change of insulator was 0.69 eV off for electrons, against 0.64, and 0.87 for holes, against 0.92. Without silica, both were about twice as far off as predicting no change. Against internal photoemission, the conduction edges of insulators other than silica lay 0.5 eV too low on silicon, on average, and 0.5 eV too high on germanium. Barriers for holes were 0.7 eV too high on average, and Al₂O₃'s and HfO₂'s on silicon 0.9 to 2.3 eV too high. Nine of the alloy channels weren't compared, SiGe among them. The channel's gap, which the barrier for electrons subtracts, is unchecked, as are the density, the permittivity and the bonds.", "properties": {}}, "known_limit": "Where our DFT code holds a lanthanide's 4f shell in the core, it uses pslibrary's PAW files with an added f projector. That projector was set by agreement with VASP, so a repeat in VASP isn't wholly independent.", "caveats": ["The potential feels no long-range field, and it sets where the ions near the interface end up, and so the interface's dipole. Melting eight pairs again in r²SCAN moved their mean barriers by up to 0.7 eV, and the standard errors leave that out.", "A stack has a gap if r²SCAN gives it over 0.3 eV at its one k-point. The others are averaged in, and the mean is unsound if they are the majority.", "The learned potential treated Pr as La. DFT has Pr with its 4f shell in the core, so the edges leave out any 4f levels.", "By our own rule, a cell is partly crystallised if its cations' strongest Bragg peak is over half a perfect crystal's. Glassy ones have 0.15 to 0.4 of it, and some lie between.", "The hybrid's gaps of these glasses can miss those of real films by about 2 eV either way. Silica's is 9.9 eV against a measured 8.9 (Afanas'ev and Stesmans, 2000)."], "percent_of_stacks_with_a_gap": 100.0, "channel_gap_ev": 0.52, "values": {"electron_barrier_ev": 2.492, "hole_barrier_ev": 1.83, "insulator_gap_ev": 4.843, "density_g_cm3": 6.494, "optical_permittivity": 4.136}, "standard_errors_of_sampling": {"electron_barrier_ev": 0.16, "hole_barrier_ev": 0.098, "insulator_gap_ev": 0.145, "density_g_cm3": 0.054, "optical_permittivity": 0.042}, "standard_deviation_between_stacks_ev": 0.228, "with_the_glass_edges_from": {"r2scan": {"electron_barrier_ev": 2.046, "hole_barrier_ev": 1.009}, "hse06": {"electron_barrier_ev": 2.341, "hole_barrier_ev": 1.674}, "dielectric_dependent_pbe0_at_rest": {"electron_barrier_ev": 2.659, "hole_barrier_ev": 2.0}}, "partly_crystallised_but_counted_with_the_rest": {"stacks": "0 of 10", "cells_of_the_glass": "2 of 6"}, "definitions": "The barrier for holes is the channel's valence edge less the insulator's, and that for electrons is the insulator's conduction edge less the channel's. By our own rule, the glass's valence edge passes over one filled level for every 20 anions, which in oxides usually puts it 0.2 to 0.7 eV under the highest, and with nitrogen can put it further. Its conduction edge passes over up to as many empty levels that are spread over fewer than ten atoms.", "run_times": ["r²SCAN and HSE06 on the channel's crystal in our DFT code (8 atoms): 279 s on 16 vCPUs (AMD EPYC).", "melt, quench and vibrations of the glass with PET-MAD, 6 runs (97 atoms): 2,466 to 2,612 s each on 4 vCPUs (AMD EPYC).", "r²SCAN relaxation of the glass in our DFT code, 6 runs (97 atoms): 261 to 1,078 s each on 16 vCPUs (AMD EPYC, Intel Xeon).", "levels of the glass in our DFT code, once with HSE06 and twice with dielectric-dependent PBE0, 6 runs (97 atoms): 232 to 570 s each on 16 vCPUs (AMD EPYC, Intel Xeon).", "melt and quench of the insulator on the channel with PET-MAD, 10 runs (230 atoms): 628 to 1,775 s each on 16 vCPUs (AMD EPYC, Intel Xeon).", "r²SCAN relaxation of the stack in our DFT code, 10 runs (230 atoms): 394 to 1,621 s each on 16 vCPUs (AMD EPYC, Intel Xeon)."]}